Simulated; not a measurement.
{"formula": "Cs2SO4", "space_group": "Pnma", "property": "point defect", "of": {"defect": "F on O's site", "site": ["O", "4c", 0.4376, 0.25, 0.5881]}, "method": {"name": "HSE06 supercell at one k-point, with the atoms held where r²SCAN left them after a search in PBEsol, and corrected for its size", "program": "VASP 6.6.1, with our DFT code for the band gap and the permittivities, and pydefect 0.10.1 for the correction", "known_error": "Twenty donors' levels were 0.13 eV from measured ones on average, but the eight deeper than 0.1 eV were 0.3 off and the worst 1.2; it binds localised holes less deeply than our study in r²SCAN, by up to 2 eV in the widest gaps."}, "notes": ["Only the nearest neighbours are listed, so longer bonds may be left out.", "The remaining notes are on the crystal's structure and ground state.", "The gap in r²SCAN is typically 20 to 30% too narrow, by our tests."], "caution": "Some of these results are doubtful; see the notes after them.", "values": {"host_band_gap_eV": 7.02, "stable_charges": [1, -1], "transition_levels": [{"charges": "+1/-1", "above_valence_band_eV": 3.58, "below_conduction_band_eV": 3.44}]}, "structure": {"cell": {"a": 8.279, "b": 6.259, "c": 10.962}, "sites": [["Cs", "4c", 0.0121, 0.25, 0.1982], ["Cs", "4c", 0.3264, 0.25, 0.9086], ["S", "4c", 0.2587, 0.25, 0.5828], ["O", "4c", 0.2026, 0.25, 0.4536], ["O", "4c", 0.4376, 0.25, 0.5881], ["O", "8d", 0.1949, 0.056, 0.6448]], "relaxed_in": "r²SCAN", "starting_structure": "a measured one from the Crystallography Open Database"}, "ground_state": {"method": "r²SCAN", "program": "our DFT code", "energy_above_hull_meV_per_atom": 0, "magnetic_order": "none"}, "notes_on_the_results": {"notes": ["Charges from +1 to −1 were calculated, in a supercell of 56 atoms whose images lie 10.4 Å apart. There, at one mean-value k-point, away from Γ, VASP relaxed 13 defect structures with PBEsol, and then, with r²SCAN, the best at each charge that the defect held. A relaxation stops, often at its first step in the second functional, once it is predicted to gain under 4 meV more in the first or 8 meV in the second, and that gain is counted. One that runs out of steps may have up to 50 meV left. The size correction (after Kumagai and Oba) uses a static permittivity of 6.4 to 7.0 by axis. Of three sites it is on the one that is lowest at a charge of +1, by 0.07 and 0.08 eV in PBEsol. Its other charges were started only there, and on another site its levels may differ.", "VASP then ran HSE06 on three of the defect's structures and on the perfect cell, with the atoms held. Those are the states that were stable in r²SCAN or might become so, and the hybrid hasn't tested any other charge. The valence-band top is the perfect cell's highest level, moved by r²SCAN's step from its k-point to the true top, and the gap of 7.0 eV is HSE06's by our DFT code.", "As the Fermi level rises through the gap, the defect's charge goes from +1 to −1. (+1/−1) lies 3.58 eV above the valence-band top and 3.44 eV below the conduction-band bottom. It takes more than one electron at once (negative U), and there the charge 0 lies 0.33 eV higher.", "Counting from the valence-band top, the study from r²SCAN's energies, in the same gap, has (+1/0) unsettled at 2.99 eV; (0/−1) at 3.93 eV. That study's energy at a charge of 0 isn't plain r²SCAN's, whose self-interaction tends to spread a carrier. The trapped hole's energy is taken from its orbital, as calculated in the same structure without that carrier.", "At a charge of +1, it has 1 S at 1.63 Å, where O had 1 S at 1.48 Å. At a charge of −1, it has 3 Cs at 2.65 to 2.74 Å, 2 S at 2.84 to 3.22 Å and 3 O at 2.96 to 3.23 Å, where O had 1 S at 1.48 Å, and lies 1.4 Å off the site.", "At a charge of 0, HSE06 leaves a force of 0.9 eV/Å, net of any in the perfect cell, on an atom of a localised state that misses being stable by 0.33 eV, so that state might gain up to some tenths of an eV by relaxing. With self-interaction taken out, the study in r²SCAN traps a hole 3.93 eV from the valence-band top, at a charge of 0. Methods can differ by half an eV or more on such a carrier, even on one structure.", "HSE06 often makes so wide a gap too narrow, by a few tenths of an eV or, in the widest, by over 2 eV, so levels may lie further from one edge or both than is given, and one just inside the true gap may be missed.", "The remaining notes are on the crystal's structure and ground state.", "Learned potentials relaxed some other structures of this formula and put them higher, and DFT didn't calculate them, so one may still be lower."]}, "run_times": {"this_property": ["Our DFT code, r²SCAN single point (28 atoms, 24 k-points): 21 s on 4 vCPUs (Intel Xeon).", "Our DFT code, HSE06 single point with band energies (28 atoms, 12 k-points, bands at 1 k-point): 99 s on 16 vCPUs (Intel Xeon).", "Our DFT code, r²SCAN single point with band energies (28 atoms, 54 k-points, bands at 4 k-points): 9 s on 16 vCPUs (AMD EPYC).", "Our DFT code, r²SCAN DFPT Γ-point phonons, permittivity and Born charges with their ground state (28 atoms, 24 k-points, further k-points of its own for the field's response): 76 s on 16 vCPUs (AMD EPYC).", "pydefect, finite-size charge corrections, 19 runs: 2 to 3 s each on 4 vCPUs, summing to 48 s.", "Its runs, timed or not, include those on the perfect crystal, and the semilocal search for the defect's structures."]}}